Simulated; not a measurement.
{"material": "amorphous SiO₂/largely crystalline HfO₂ with an oxide layer of 75% Al and 25% Lu", "family": "dipole layers between amorphous silica and largely crystalline hafnia", "design": {"dopant": "Al", "codopant": "Lu", "share": 25}, "added_cations_1e14_per_cm2": {"Al": 5.44, "Lu": 1.81}, "method": "Learned potentials made this structure. NEP89 quenched the two films, and PET-MAD relaxed them, and then, with every mass set to 25 u, melted the middle of the stack at 5000 K, held it at 3200 K for 4.5 ps, cooled it to 1400 K in 9 ps and then to 100 K, and relaxed it. r²SCAN at 500 eV (PAW, Γ point, dipole correction) then relaxed it for up to 12 steps, towards 0.12 eV/Å. Atoms tagged 0 stayed where the potentials put them, and those tagged 2 moved as one body. The undoped stacks' and crystalline oxides' values were calculated beforehand in the DFT code, with the same PAW files. A threshold shift is the vacuum step of a blank, which is the same stack with a layer of HfO₂, less this stack's.", "check_against_measurements": "This method missed its check: for six elements, differences between mean shifts were 0.32 V off, where 0.25 was allowed and predicting no change gives 0.44. That supports a large change's direction, and not its size. The other quantities are unchecked. Measured with Al alone, in other stacks: +40 mV for each 10¹⁴/cm² (Suarez-Segovia et al., IEEE Electron Device Letters), and +0.12 V for 0.56 nm of its oxide (Zheng et al., IEEE Transactions on Electron Devices, 2022). No measured shift was compared for Lu.", "limits": "There is no silicon channel, gate metal or fixed charge, and the layer was put at the interface by hand. The potentials have no explicit long-range electrostatics. PET-MAD's energies favour large dipoles more than r²SCAN's do, so it probably exaggerates differences between layers. The slab's free faces can set its gap. The melt's height is fixed by an assumed volume for each oxide, which the added thickness mostly repeats.", "note": "This is one small glass. Its step scatters from glass to glass by 0.6 to 1.2 V, depending on the layer, so only the mean of many is a prediction. A state's shares are as the DFT code divides it among the atoms, and another division would give other shares.", "zero_of_the_shifts": "The blank only adds HfO₂ to HfO₂, which should shift nothing, yet its vacuum step lies 0.26 ± 0.05 V from that of the stack with no layer, for an unknown cause. So the zero of these shifts is unsure by about that much, and those from the blank were mostly more negative than the measured ones. This layer's mean shift is negative from the blank and positive from the stack with no layer, so the calculation doesn't show which way it moves a threshold.", "threshold_shift_of_all_cells_V": {"mean": -0.041, "standard_error": 0.077, "cells": 127, "mean_from_the_stack_with_no_layer": 0.223}, "r2SCAN": {"vacuum_step_hafnia_less_silica_eV": -2.224, "slab_gap_eV": 3.697, "highest_filled_state_shares": {"O": 0.94, "Si": 0.01, "Hf": 0.03, "Al": 0.01, "Lu": 0.01}, "lowest_empty_state_shares": {"O": 0.4, "Si": 0.0, "Hf": 0.6, "Al": 0.0, "Lu": 0.0}, "threshold_shift_V": 0.599, "largest_force_left_eV_per_angstrom": 0.094, "dopants": {"Al": {"effective_coordination_number": 4.15, "oxygen_bond_angstrom": 1.816, "share_of_its_oxygens_on_Si": 0.19, "share_of_its_oxygens_on_Hf": 0.86}, "Lu": {"effective_coordination_number": 6.05, "oxygen_bond_angstrom": 2.246, "share_of_its_oxygens_on_Si": 0.57, "share_of_its_oxygens_on_Hf": 0.86}}, "Si_O_Si_bridges": 40, "oxygens_on_one_Si": 16, "O_O_bonds": 0}, "structure_from_the_learned_potentials": {"cell_angstrom": [10.5, 10.5, 29.0], "elements": "O Si O O O O O O O O O O O Si Si Si O O Si Si O O O O Si Si O Si Si O Si O Si O O O O Si O Si Si O O O Si O O O O O Si O O O O O O O Si O Si O Si O O Si Si Si Si O O O O Hf O O O Hf O O O Hf O O Hf O O Hf Hf O O Hf O O O O Hf O O O O Hf Hf O Hf O Hf Hf O Hf O O O Hf O O Hf O O Hf O O O Hf Hf O Hf O O O O Hf Hf O O Hf O O O O O Hf O O O Al O O O O O Al O O O Al Al O O Lu Al Lu Al O", "tags": "10011000111011110011001000001110011011000111110101101001111000011100110012112122211122112221111112212122222121121222112122112111221221122111222111111111111111111111", "positions_angstrom": [[9.603, 7.96, 13.365], [8.002, 7.991, 6.255], [7.133, 3.147, 7.626], [7.826, 6.545, 9.626], [2.651, 5.366, 11.124], [8.863, 3.274, 5.718], [6.727, 7.056, 5.868], [1.797, 2.548, 8.705], [0.444, 0.938, 10.34], [7.238, 6.182, 13.018], [3.322, 7.785, 10.079], [3.029, 1.208, 6.791], [8.913, 1.554, 11.945], [4.389, 10.415, 12.503], [7.081, 6.786, 14.52], [1.839, 5.75, 16.425], [7.755, 9.486, 5.593], [6.931, 1.698, 5.369], [8.347, 5.082, 12.524], [1.407, 10.361, 14.05], [6.109, 5.636, 8.001], [7.339, 0.576, 7.729], [8.925, 4.159, 13.707], [2.779, 5.827, 8.606], [5.842, 5.8, 6.414], [6.678, 1.872, 8.496], [9.803, 2.257, 8.174], [6.895, 0.259, 6.171], [4.424, 8.903, 9.704], [1.154, 5.017, 13.278], [2.002, 6.072, 12.428], [10.271, 7.116, 8.386], [10.006, 3.238, 6.855], [1.432, 8.907, 14.755], [3.488, 3.265, 13.88], [5.298, 10.439, 6.173], [7.654, 4.008, 11.51], [8.425, 2.73, 10.91], [10.113, 4.796, 7.301], [2.876, 5.554, 7.007], [8.895, 7.682, 9.044], [7.308, 2.025, 9.954], [7.76, 3.489, 16.606], [5.034, 1.368, 12.449], [9.992, 7.464, 11.872], [9.47, 5.926, 11.727], [8.03, 8.326, 7.84], [5.065, 5.804, 10.246], [1.516, 6.285, 6.422], [5.177, 9.41, 13.537], [10.497, 1.151, 11.915], [4.183, 9.732, 8.338], [4.424, 9.88, 10.987], [0.881, 2.665, 6.206], [4.234, 6.1, 6.283], [9.453, 8.281, 10.506], [0.963, 2.285, 12.515], [0.277, 10.377, 12.873], [3.479, 6.167, 10.012], [3.01, 3.944, 6.813], [10.464, 6.344, 6.962], [6.355, 4.455, 5.599], [4.367, 0.51, 7.376], [1.135, 7.344, 11.91], [9.888, 3.272, 10.339], [6.237, 6.52, 9.354], [2.219, 2.569, 7.125], [7.271, 3.165, 6.013], [0.332, 2.275, 9.418], [5.805, 8.098, 9.403], [9.401, 7.14, 5.956], [5.075, 1.674, 8.279], [4.935, 4.387, 16.63], [9.184, 10.236, 23.203], [7.369, 10.062, 16.856], [2.195, 8.102, 18.26], [5.683, 8.772, 21.81], [7.524, 8.584, 18.178], [2.183, 0.995, 21.623], [2.184, 3.52, 21.811], [7.434, 1.029, 23.579], [6.207, 9.988, 15.325], [2.413, 4.352, 15.78], [7.519, 8.332, 14.912], [7.432, 7.654, 22.1], [3.932, 6.28, 23.571], [4.568, 9.316, 16.24], [4.258, 5.071, 14.854], [2.184, 10.237, 23.204], [3.935, 9.088, 23.631], [9.182, 0.99, 21.62], [5.535, 1.108, 19.349], [5.735, 7.337, 17.945], [1.779, 5.291, 17.992], [5.976, 9.688, 19.067], [7.386, 7.305, 20.017], [9.031, 5.994, 19.421], [3.934, 1.03, 23.574], [2.184, 8.77, 21.812], [3.141, 6.679, 16.094], [5.684, 6.246, 21.618], [2.323, 6.483, 19.499], [3.933, 2.405, 22.104], [9.183, 3.515, 21.815], [5.684, 4.989, 23.2], [7.43, 3.84, 23.63], [3.932, 7.656, 22.101], [1.424, 3.293, 14.107], [7.432, 9.088, 23.626], [4.197, 8.742, 18.181], [3.884, 2.307, 19.95], [0.435, 3.837, 23.63], [7.582, 1.988, 19.614], [5.684, 10.238, 23.203], [9.185, 8.767, 21.812], [0.431, 6.278, 23.58], [9.446, 0.824, 19.467], [4.026, 7.57, 19.984], [9.187, 6.239, 21.619], [2.119, 1.16, 19.486], [2.178, 6.244, 21.621], [3.934, 3.839, 23.629], [0.417, 2.139, 20.082], [9.762, 7.769, 15.371], [0.433, 7.65, 22.105], [7.161, 4.735, 19.158], [5.719, 6.05, 19.49], [3.929, 5.097, 19.406], [0.434, 9.086, 23.631], [7.433, 6.281, 23.571], [5.791, 1.483, 15.129], [2.183, 4.988, 23.203], [7.432, 2.402, 22.105], [0.329, 7.253, 19.798], [5.452, 2.205, 17.724], [0.434, 2.402, 22.104], [5.683, 3.522, 21.809], [9.019, 9.409, 19.188], [9.598, 4.29, 18.745], [0.804, 10.222, 19.223], [5.686, 0.996, 21.622], [9.184, 4.987, 23.203], [0.431, 1.027, 23.575], [8.782, 7.03, 17.788], [8.294, 6.043, 15.392], [0.331, 8.687, 18.48], [0.449, 6.249, 15.833], [5.904, 3.857, 14.418], [10.257, 8.947, 16.837], [3.698, 0.026, 18.898], [9.555, 1.674, 17.696], [0.449, 1.969, 16.65], [5.51, 6.697, 14.877], [2.908, 10.386, 13.296], [1.907, 2.117, 17.702], [6.085, 3.03, 16.18], [8.913, 4.303, 15.433], [1.199, 1.14, 15.108], [3.267, 6.47, 13.397], [3.534, 3.583, 17.951], [8.163, 3.351, 18.381], [3.492, 8.237, 14.596], [5.064, 2.453, 13.756], [10.451, 3.364, 15.664]]}, "structure_after_r2SCAN": {"cell_angstrom": [10.5, 10.5, 29.0], "elements": "O Si O O O O O O O O O O O Si Si Si O O Si Si O O O O Si Si O Si Si O Si O Si O O O O Si O Si Si O O O Si O O O O O Si O O O O O O O Si O Si O Si O O Si Si Si Si O O O O Hf O O O Hf O O O Hf O O Hf O O Hf Hf O O Hf O O O O Hf O O O O Hf Hf O Hf O Hf Hf O Hf O O O Hf O O Hf O O Hf O O O Hf Hf O Hf O O O O Hf Hf O O Hf O O O O O Hf O O O Al O O O O O Al O O O Al Al O O Lu Al Lu Al O", "tags": "10011000111011110011001000001110011011000111110101101001111000011100110012112122211122112221111112212122222121121222112122112111221221122111222111111111111111111111", "positions_angstrom": [[9.642, 8.175, 13.292], [8.002, 7.991, 6.255], [7.133, 3.147, 7.626], [7.826, 6.553, 9.63], [2.623, 5.486, 11.144], [8.863, 3.274, 5.718], [6.727, 7.056, 5.868], [1.797, 2.548, 8.705], [0.419, 1.067, 10.42], [7.273, 6.455, 12.927], [3.34, 7.828, 10.077], [3.029, 1.208, 6.791], [8.871, 1.787, 11.981], [4.374, 10.668, 12.42], [7.131, 7.102, 14.419], [1.879, 6.099, 16.352], [7.755, 9.486, 5.593], [6.931, 1.698, 5.369], [8.337, 5.293, 12.448], [1.427, 10.654, 14.062], [6.109, 5.636, 8.001], [7.339, 0.576, 7.729], [8.87, 4.377, 13.652], [2.779, 5.827, 8.606], [5.842, 5.8, 6.414], [6.678, 1.872, 8.496], [9.803, 2.257, 8.174], [6.895, 0.259, 6.171], [4.438, 8.951, 9.72], [1.137, 5.332, 13.301], [2.002, 6.318, 12.384], [10.271, 7.116, 8.386], [10.006, 3.238, 6.855], [1.461, 9.192, 14.744], [3.502, 3.579, 13.798], [5.298, 10.439, 6.173], [7.643, 4.213, 11.429], [8.397, 2.901, 10.87], [10.113, 4.796, 7.301], [2.876, 5.554, 7.007], [8.895, 7.682, 9.044], [7.298, 2.107, 9.957], [7.778, 3.839, 16.524], [4.972, 1.64, 12.345], [10.006, 7.638, 11.814], [9.516, 6.091, 11.686], [8.03, 8.326, 7.84], [5.056, 5.823, 10.24], [1.516, 6.285, 6.422], [5.201, 9.705, 13.458], [10.458, 1.399, 11.963], [4.183, 9.732, 8.338], [4.398, 10.003, 10.954], [0.881, 2.665, 6.206], [4.234, 6.1, 6.283], [9.418, 8.397, 10.449], [0.923, 2.562, 12.512], [0.225, 10.667, 12.973], [3.48, 6.208, 9.999], [3.01, 3.944, 6.813], [10.464, 6.344, 6.962], [6.355, 4.455, 5.599], [4.367, 0.51, 7.376], [1.148, 7.572, 11.818], [9.87, 3.393, 10.279], [6.235, 6.539, 9.352], [2.219, 2.569, 7.125], [7.271, 3.165, 6.013], [0.322, 2.342, 9.416], [5.817, 8.128, 9.45], [9.401, 7.14, 5.956], [5.075, 1.674, 8.279], [4.992, 4.748, 16.529], [9.208, 10.674, 23.111], [7.382, 10.47, 16.731], [2.224, 8.526, 18.166], [5.707, 9.21, 21.718], [7.567, 9.009, 18.053], [2.207, 1.433, 21.531], [2.208, 3.958, 21.719], [7.458, 1.467, 23.487], [6.237, 10.334, 15.201], [2.455, 4.691, 15.728], [7.56, 8.652, 14.833], [7.456, 8.091, 22.007], [3.956, 6.718, 23.478], [4.603, 9.678, 16.139], [4.3, 5.394, 14.753], [2.208, 10.675, 23.112], [3.959, 9.526, 23.538], [9.206, 1.427, 21.528], [5.556, 1.522, 19.256], [5.776, 7.764, 17.853], [1.821, 5.684, 17.932], [6.019, 10.114, 18.961], [7.419, 7.736, 19.922], [9.054, 6.421, 19.319], [3.958, 1.468, 23.482], [2.208, 9.208, 21.72], [3.187, 7.016, 16.029], [5.708, 6.684, 21.526], [2.357, 6.918, 19.399], [3.957, 2.843, 22.012], [9.207, 3.953, 21.722], [5.708, 5.427, 23.108], [7.454, 4.277, 23.537], [3.956, 8.094, 22.009], [1.458, 3.595, 14.062], [7.456, 9.525, 23.534], [4.239, 9.173, 18.087], [3.906, 2.742, 19.855], [0.459, 4.274, 23.537], [7.606, 2.424, 19.542], [5.708, 10.676, 23.111], [9.209, 9.204, 21.719], [0.455, 6.716, 23.487], [9.476, 1.242, 19.395], [4.06, 8.009, 19.891], [9.211, 6.677, 21.526], [2.148, 1.574, 19.395], [2.202, 6.682, 21.528], [3.958, 4.277, 23.537], [0.45, 2.564, 19.995], [9.802, 8.114, 15.31], [0.457, 8.088, 22.012], [7.182, 5.16, 19.066], [5.754, 6.488, 19.395], [3.971, 5.541, 19.318], [0.458, 9.524, 23.539], [7.457, 6.718, 23.479], [5.806, 1.819, 15.018], [2.207, 5.426, 23.11], [7.456, 2.84, 22.013], [0.354, 7.688, 19.705], [5.487, 2.573, 17.617], [0.458, 2.839, 22.011], [5.707, 3.96, 21.717], [9.042, 9.832, 19.095], [9.606, 4.71, 18.656], [0.828, 10.633, 19.166], [5.71, 1.434, 21.53], [9.208, 5.425, 23.111], [0.455, 1.465, 23.483], [8.812, 7.436, 17.678], [8.326, 6.353, 15.307], [0.354, 9.113, 18.39], [0.482, 6.604, 15.795], [5.912, 4.171, 14.295], [10.253, 9.355, 16.756], [3.734, 0.45, 18.807], [9.575, 2.068, 17.625], [0.479, 2.322, 16.591], [5.549, 7.024, 14.758], [2.902, 10.641, 13.246], [1.934, 2.519, 17.625], [6.111, 3.378, 16.059], [8.937, 4.624, 15.352], [1.262, 1.448, 15.103], [3.276, 6.76, 13.32], [3.577, 4.004, 17.871], [8.175, 3.762, 18.296], [3.538, 8.541, 14.516], [5.067, 2.759, 13.634], [10.484, 3.706, 15.6]]}, "run_times": ["melt and quench of 2 cells with the learned potential PET-MAD, 64 runs (164 atoms): 2,126 to 6,002 s each on 4 vCPUs (AMD EPYC, Intel Xeon).", "r²SCAN relaxation, 128 runs (164 atoms): 113 to 1,000 s each on 16 vCPUs (AMD EPYC, Intel Xeon).", "HSE06 single point, 4 runs (164 atoms): 379 to 558 s each on 16 vCPUs (AMD EPYC)."]}